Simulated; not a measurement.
{"formula": "Fr2OsBr6", "space_group": "Fm-3m", "property": "magnetic ordering temperature, exchange couplings and magnons", "method": {"name": "r²SCAN+rVV10 fit to collinear orders' energies, with a classical Monte Carlo", "program": "The DFT code and UppASD 6.0.2", "known_error": "On insulators in our tests, it came within a quarter of the measured ordering temperature for 8 of 17, and was mostly too high."}, "notes": ["These values belong to the calculated collinear order, which may well not be the real one, and another order would have others.", "The couplings are from the energies of collinear orders, with the relaxed crystal held. 8 runs were made, in cells of up to 36 atoms. The k-meshes have 16 to 36 points. The order's distortion, which is averaged out of the structure, is left out of these runs too. It lowers the calculated order, so the model can understate that order's stability and its ordering temperature.", "The Curie–Weiss temperature is much rougher than an ordering temperature, and can have the wrong sign where couplings compete.", "With the same couplings, quantum spins S would have mean-field and Curie–Weiss temperatures (S + 1)/S times as large as these classical ones.", "The values leave out spin–orbit coupling.", "The remaining notes are on the crystal's structure and ground state.", "Nearly all the compounds of Fr from which the hull is built are copies of like elements' compounds, so a missing competing phase is likelier than usual.", "The ground state's band edges weren't searched for again with spin–orbit coupling, so its gap with that may be too wide. The ground state's two gaps alone don't show whether spin–orbit coupling has inverted the bands.", "Without a U, the gap in r²SCAN+rVV10 of a compound with moments on an open d shell can be several times too narrow.", "With spin–orbit coupling a gap in r²SCAN+rVV10 is usually too narrow, unless the bands are inverted, so it needn't be nearer the real one than the gap without.", "The magnetic orders were compared without spin–orbit coupling, which is strong on Os, and can change which is lowest.", "r²SCAN+rVV10 can choose the wrong magnetic order, or give one to a crystal that really has none."], "caution": "Some of these results are doubtful; see the notes after them.", "values": {"neel_temperature_K": null}, "structure": {"cell": {"a": 10.719}, "sites": [["Fr", "8c", 0.25, 0.25, 0.25], ["Os", "4a", 0, 0, 0], ["Br", "24e", 0.2333, 0, 0]], "relaxed_in": "r²SCAN+rVV10", "starting_structure": "a guess, made by putting other elements into another crystal's structure, with its cell estimated from like compounds, by learned potentials and a fit to DFT's volumes"}, "ground_state": {"method": "r²SCAN+rVV10", "program": "dft", "energy_above_hull_meV_per_atom": 0, "magnetic_order": "antiferromagnetic"}, "notes_on_the_results": {"notes": ["The fit is too poor for any of the figures below to be given as a value. Such a misfit comes from couplings of more than two spins, from orbitals that are filled differently in different orders, or from longer couplings than could be fitted.", "They are fitted to E = −Σ J e·e over pairs of unit vectors, so a positive J favours parallel spins. There is 1 coupling, out to 7.6 Å, which takes in those of longer bonds. The fit misses the energies by 24 meV per spin, where those energies span 69 meV per spin. The spins are Os 2.0 μB, by the orders' net moments.", "The chief couplings in meV, each with the first atom's number of such neighbours and how their spins lie: Os–Os −4.80 (12 at 7.58 Å, 58% opposed).", "All of one atom's couplings add up to: Os +9.60 meV. In such a sum each counts as positive where it favours this order. In the model, parallel spins lie 34 meV per spin above this order, with the structure held.", "Cooled in UppASD, the model ends in a spiral or canted state, 4.8 meV per spin below this order. That gain is 50.0% of the cooled state's energy. In that state the Os–Os pairs at 7.58 Å that are parallel in this order have a mean cosine of −0.59, and the Os–Os pairs at 7.58 Å that are opposed in this order have a mean cosine of −0.15. The gain is under twice what the fit misses its own energies by, so it doesn't show which state is really lower.", "In a classical Monte Carlo (UppASD) the cooled state orders at 25 K, against 74 K in mean field. That state isn't the collinear order that was calculated. In two directions or three the order has next to no stiffness against a slow twist, since its couplings are weak there, or cancel. The Monte Carlo's figure then rests on what little holds the order together, and on the shape of the sample that was simulated, so it isn't given as a value. Whether and where the real crystal orders would also depend on quantum fluctuations and on the anisotropy, which is left out. The Curie–Weiss temperature is −223 K for these classical spins.", "The remaining notes are on the crystal's structure and ground state.", "In its magnetic order, a distortion strains the crystal by up to 0.5% and shifts atoms by up to 0.01 Å, which is averaged out in the structure that is given.", "By the formula's charges, its Os has four 5d electrons, and in an octahedron spin–orbit coupling usually leaves such an ion with no moment (J = 0). So the real crystal may well have no moments on Os, and no order of them. In our tests K₂OsBr₆ and Ba₂YIrO₆ kept their moments even with the coupling, though both are really non-magnetic (Warzanowski et al., doi:10.1103/PhysRevB.108.125120, 2023; and Hammerath et al., arXiv:1707.06027, 2017)."]}, "run_times": {"this_property": ["r²SCAN+rVV10 single point, 8 runs (spin-polarised): from 26 s (18 atoms, 36 k-points) to 3.3 min (36 atoms, 16 k-points) on 16 vCPUs (Intel Xeon), summing to 12 min.", "UppASD, classical Heisenberg Monte Carlo temperature scan with the model's ground state (4 spins and 24 couplings per cell, supercells of some thousands of spins): 11 min on 16 vCPUs (Intel Xeon).", "Together these used 6.2 vCPU-hours."]}}